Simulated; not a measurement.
{"material": "Sn(100) on S-ended Ti₂SC(0001) (211 MAX structure)", "family": "metal films on conducting carbides and nitrides", "design": {"metal": "Sn(100)", "substrate": "Ti2SC(0001):S"}, "interface": "Sn(100) on S-ended Ti₂SC(0001) (211 MAX structure)", "metal_structure": "β-tin", "model": "A clean film on a clean face, at 0 K. It is strained to a common cell with at least six of its atoms to a layer, and never to a smaller one or a multiple of that, even where the two lattices match, so it usually meets the face at many different sites. The work of adhesion is the work to part them, or twice the metal's surface energy if that is less. The contact angle follows from it by the Young–Dupré equation.", "method": "r²SCAN+rVV10 with PAW at 450 eV, in the DFT code. The learned potential PET-MAD searched for the face's reconstruction and the film's placing, and DFT relaxed the lowest that it found, with the ceramic's lower half held and the film's outer layers rigid. There is no dipole correction. Each material's crystal and surface energy, and an insulator's band edges, were calculated once beforehand, and aren't among this design's timed runs.", "check_against_measurements": {"summary": "The work of adhesion was compared with published wetting, mostly read at second hand (Samsonov 1980, Xiao 1996, Nicholas 1998, Frage 2002, and others). Nearly all is of liquid drops, whose works were divided by 0.78, the median ratio of the liquids' measured tensions to the calculated surface energies. Only six pairs on these crystals were scored, too few for a verdict. Changes between Ag, Cu, Co and Ni on TiN were 0.89 J/m² off, against 1.68 for predicting none. The one change of substrate was 2.7 J/m² off, against a single doubtful angle for Co on ZrN, so the least change is supported only for a change of metal. On TiN and TiC, Ag, Cu, Co and Sn came out 0.5 to 1.2 J/m² too high. Pairs that reacted in the laboratory or were disputed were left out, though some are allowed here, such as Co on TiC. The angle was not scored, and the height is unchecked. Those six are all on the rock salt structure. Two that were found later, Cu on Mo₂C and Ag on Ti₂SnC, were missed by 0.1 and 0.2 J/m². The second was calculated to wet fully, so its value is just twice silver's surface energy. The other structures are unchecked, as are films of Sb, Bi and compounds.", "properties": {"work of adhesion": {"bar": "missed, with an error in a change of 1.30 J/m² where at most 0.45 was allowed, on 4 independent changes where 8 were needed", "least_change_taken_as_resolved": "1.5 J/m²"}}}, "warnings": ["This face's ending names its highest atoms, or an ionic crystal's highest cation, which needn't make up its whole outer plane."], "caution": "Some of these results are doubtful; see the notes after them.", "work_of_adhesion_J_per_m2": 1.05, "work_to_part_J_per_m2": 1.05, "work_to_part_before_sides_relax_J_per_m2": 1.34, "work_to_part_by_PET_MAD_J_per_m2": 0.62, "given_back_as_sides_relax_J_per_m2": {"film": 0.23, "ceramic": 0.05}, "contact_angle_degrees": 39, "metal_surface_energy_J_per_m2": 0.59, "ceramic_surface_energy_mean_of_both_faces_J_per_m2": 2.76, "first_layer_above_highest_ceramic_atom_angstrom": 2.64, "first_layer_to_nearest_ceramic_atom": {"Sn–S": {"least_angstrom": 2.66, "mean_angstrom": 2.68, "film_atoms": 12, "film_atoms_near_the_least": 12, "near_means_within_angstrom": 0.35}, "Sn–Ti": {"least_angstrom": 4.52, "mean_angstrom": 4.56, "film_atoms": 12, "film_atoms_near_the_least": 12, "near_means_within_angstrom": 0.35}, "Sn–C": {"least_angstrom": 5.65, "mean_angstrom": 5.68, "film_atoms": 12, "film_atoms_near_the_least": 12, "near_means_within_angstrom": 0.35}}, "in_the_top_angstrom_of_a_cell_of_the_bare_face": "1 S", "area_angstrom2": 115.0, "film_principal_strains": [0.0542, -0.0181], "angle_as_laid_between_film_shortest_in_plane_bond_and_face_shortest_repeat_degrees": 2.2, "k_mesh": [3, 3, 1], "crystals": ["Ti₂SC is indexed in P63/mmc, with a = 3.195 Å, c = 11.201 Å, as DFT relaxed it. It started from the Crystallography Open Database's entry 9008971, which PET-MAD relaxed first."], "registry": "Every atom of the first layer ends atop one S of the ceramic, within 0.22 Å sideways.", "structure_relaxed_by_PET_MAD": {"cell_angstrom": [[-3.195, 11.069, 0.0], [-11.184, 2.767, 0.0], [0.0, 0.0, 31.998]], "elements": ["S", "S", "S", "S", "S", "S", "S", "S", "S", "S", "S", "S", "S", "Ti", "Ti", "Ti", "Ti", "Ti", "Ti", "Ti", "Ti", "Ti", "Ti", "Ti", "Ti", "Ti", "C", "C", "C", "C", "C", "C", "C", "C", "C", "C", "C", "C", "C", "Ti", "Ti", "Ti", "Ti", "Ti", "Ti", "Ti", "Ti", "Ti", "Ti", "Ti", "Ti", "Ti", "S", "S", "S", "S", "S", "S", "S", "S", "S", "S", "S", "S", "S", "Ti", "Ti", "Ti", "Ti", "Ti", "Ti", "Ti", "Ti", "Ti", "Ti", "Ti", "Ti", "Ti", "C", "C", "C", "C", "C", "C", "C", "C", "C", "C", "C", "C", "C", "Ti", "Ti", "Ti", "Ti", "Ti", "Ti", "Ti", "Ti", "Ti", "Ti", "Ti", "Ti", "Ti", "Sn", "Sn", "Sn", "Sn", "Sn", "Sn", "Sn", "Sn", "Sn", "Sn", "Sn", "Sn", "Sn", "Sn", "Sn", "Sn", "Sn", "Sn", "Sn", "Sn", "Sn", "Sn", "Sn", "Sn", "Sn", "Sn", "Sn", "Sn", "Sn", "Sn", "Sn", "Sn", "Sn", "Sn", "Sn", "Sn", "Sn", "Sn", "Sn", "Sn", "Sn", "Sn", "Sn", "Sn", "Sn", "Sn", "Sn", "Sn"], "positions_angstrom": [[-3.195, 7.373, 14.938], [-11.183, 10.15, 14.935], [-7.986, 10.144, 14.939], [-1.596, 4.611, 14.921], [-9.59, 7.371, 14.927], [-6.394, 7.384, 14.939], [-11.183, 4.612, 14.945], [-7.996, 4.605, 14.913], [-4.803, 4.612, 14.928], [-12.78, 12.915, 14.922], [-6.381, 1.844, 14.927], [-3.187, 1.851, 14.914], [-4.787, 10.158, 14.929], [-4.796, 6.458, 13.386], [-12.78, 9.227, 13.38], [-9.583, 9.225, 13.383], [-3.198, 3.694, 13.377], [-11.183, 6.437, 13.383], [-7.988, 6.459, 13.38], [-1.577, 0.933, 13.383], [-9.605, 3.698, 13.381], [-6.388, 3.687, 13.377], [-3.195, 9.224, 13.382], [-11.18, 11.992, 13.379], [-7.986, 11.989, 13.38], [-6.391, 9.226, 13.385], [-12.779, 11.07, 12.174], [-9.583, 11.068, 12.173], [-6.385, 11.07, 12.173], [-11.181, 8.3, 12.174], [-7.987, 8.303, 12.174], [-4.792, 8.303, 12.176], [-9.584, 5.535, 12.167], [-6.39, 5.535, 12.172], [-3.194, 5.538, 12.173], [-7.989, 2.767, 12.17], [-4.79, 2.766, 12.169], [-1.596, 2.769, 12.166], [-3.194, 11.068, 12.167], [-3.195, 7.382, 11.069], [-11.183, 10.149, 11.068], [-7.987, 10.147, 11.068], [-1.595, 4.618, 11.067], [-9.587, 7.384, 11.067], [-6.39, 7.382, 11.069], [-11.183, 4.614, 11.059], [-7.986, 4.611, 11.066], [-4.792, 4.615, 11.067], [-12.778, 12.915, 11.067], [-6.388, 1.845, 11.066], [-3.195, 1.844, 11.066], [-4.795, 10.148, 11.068], [-4.793, 6.457, 9.363], [-12.782, 9.224, 9.363], [-9.586, 9.224, 9.363], [-3.195, 3.69, 9.363], [-11.184, 6.457, 9.363], [-7.989, 6.457, 9.363], [-1.598, 0.922, 9.363], [-9.586, 3.69, 9.363], [-6.391, 3.69, 9.363], [-3.195, 9.224, 9.363], [-11.184, 11.992, 9.363], [-7.989, 11.992, 9.363], [-6.391, 9.224, 9.363], [-3.195, 7.38, 7.686], [-11.184, 10.147, 7.686], [-7.988, 10.147, 7.686], [-1.598, 4.612, 7.686], [-9.586, 7.38, 7.686], [-6.391, 7.38, 7.686], [-11.184, 4.612, 7.686], [-7.988, 4.612, 7.686], [-4.793, 4.612, 7.686], [-12.782, 12.914, 7.686], [-6.391, 1.845, 7.686], [-3.195, 1.845, 7.686], [-4.793, 10.147, 7.686], [-12.782, 11.07, 6.503], [-9.586, 11.07, 6.503], [-6.391, 11.07, 6.503], [-11.184, 8.302, 6.503], [-7.989, 8.302, 6.503], [-4.793, 8.302, 6.503], [-9.586, 5.535, 6.503], [-6.391, 5.535, 6.503], [-3.195, 5.535, 6.503], [-7.989, 2.768, 6.503], [-4.793, 2.768, 6.503], [-1.598, 2.768, 6.503], [-0.0, 0.0, 6.503], [-4.794, 6.458, 5.5], [-12.782, 9.225, 5.5], [-9.587, 9.225, 5.5], [-3.196, 3.69, 5.5], [-11.184, 6.458, 5.5], [-7.989, 6.458, 5.5], [-1.598, 0.923, 5.5], [-9.587, 3.69, 5.5], [-6.391, 3.69, 5.5], [-3.196, 9.225, 5.5], [-11.184, 11.992, 5.5], [-7.989, 11.992, 5.5], [-6.391, 9.225, 5.5], [-15.876, 13.092, 17.6], [-15.905, 18.31, 17.57], [-19.482, 18.512, 17.623], [-19.28, 12.769, 17.648], [-22.556, 18.451, 17.562], [-25.624, 24.189, 17.599], [-17.407, 15.694, 17.563], [-17.507, 20.993, 17.601], [-20.64, 21.398, 17.633], [-20.493, 15.647, 17.617], [-24.052, 21.076, 17.588], [-24.03, 15.815, 17.573], [-14.227, 17.234, 20.62], [-12.624, 11.723, 20.627], [-18.983, 21.858, 20.621], [-17.447, 16.29, 20.669], [-22.194, 20.956, 20.622], [-20.689, 15.427, 20.677], [-14.533, 14.173, 20.621], [-16.142, 19.683, 20.626], [-19.263, 18.747, 20.677], [-17.752, 13.227, 20.622], [-22.497, 17.892, 20.673], [-24.164, 23.389, 20.622], [-15.18, 13.972, 23.564], [-16.778, 19.506, 23.564], [-19.974, 18.584, 23.564], [-18.376, 13.049, 23.564], [-23.169, 17.661, 23.564], [-24.767, 23.196, 23.564], [-16.778, 16.508, 23.564], [-18.376, 22.043, 23.564], [-21.571, 21.12, 23.564], [-19.974, 15.586, 23.564], [-24.767, 20.198, 23.564], [-23.169, 14.663, 23.564], [-14.382, 17.2, 26.498], [-12.784, 11.665, 26.498], [-19.175, 21.812, 26.498], [-17.577, 16.278, 26.498], [-22.37, 20.89, 26.498], [-20.772, 15.355, 26.498], [-14.382, 14.202, 26.498], [-15.979, 19.737, 26.498], [-19.175, 18.814, 26.498], [-17.577, 13.28, 26.498], [-22.37, 17.892, 26.498], [-23.968, 23.427, 26.498]]}, "structure_relaxed_by_DFT": {"cell_angstrom": [[-3.195, 11.069, 0.0], [-11.184, 2.767, 0.0], [0.0, 0.0, 31.998]], "elements": ["S", "S", "S", "S", "S", "S", "S", "S", "S", "S", "S", "S", "S", "Ti", "Ti", "Ti", "Ti", "Ti", "Ti", "Ti", "Ti", "Ti", "Ti", "Ti", "Ti", "Ti", "C", "C", "C", "C", "C", "C", "C", "C", "C", "C", "C", "C", "C", "Ti", "Ti", "Ti", "Ti", "Ti", "Ti", "Ti", "Ti", "Ti", "Ti", "Ti", "Ti", "Ti", "S", "S", "S", "S", "S", "S", "S", "S", "S", "S", "S", "S", "S", "Ti", "Ti", "Ti", "Ti", "Ti", "Ti", "Ti", "Ti", "Ti", "Ti", "Ti", "Ti", "Ti", "C", "C", "C", "C", "C", "C", "C", "C", "C", "C", "C", "C", "C", "Ti", "Ti", "Ti", "Ti", "Ti", "Ti", "Ti", "Ti", "Ti", "Ti", "Ti", "Ti", "Ti", "Sn", "Sn", "Sn", "Sn", "Sn", "Sn", "Sn", "Sn", "Sn", "Sn", "Sn", "Sn", "Sn", "Sn", "Sn", "Sn", "Sn", "Sn", "Sn", "Sn", "Sn", "Sn", "Sn", "Sn", "Sn", "Sn", "Sn", "Sn", "Sn", "Sn", "Sn", "Sn", "Sn", "Sn", "Sn", "Sn", "Sn", "Sn", "Sn", "Sn", "Sn", "Sn", "Sn", "Sn", "Sn", "Sn", "Sn", "Sn"], "positions_angstrom": [[-3.199, 7.376, 14.9], [-11.18, 10.142, 14.904], [-7.984, 10.146, 14.911], [-1.6, 4.617, 14.9], [-9.589, 7.369, 14.912], [-6.394, 7.382, 14.911], [-11.185, 4.611, 14.942], [-7.991, 4.602, 14.896], [-4.803, 4.616, 14.899], [-12.78, 12.906, 14.902], [-6.386, 1.841, 14.899], [-3.193, 1.853, 14.894], [-4.789, 10.156, 14.912], [-4.801, 6.459, 13.359], [-12.781, 9.224, 13.355], [-9.582, 9.219, 13.364], [-3.196, 3.694, 13.359], [-11.184, 6.433, 13.373], [-7.992, 6.456, 13.365], [-1.576, 0.934, 13.372], [-9.61, 3.698, 13.372], [-6.391, 3.686, 13.356], [-3.199, 9.227, 13.363], [-11.182, 11.987, 13.358], [-7.987, 11.987, 13.359], [-6.391, 9.226, 13.366], [-12.781, 11.07, 12.165], [-9.584, 11.066, 12.166], [-6.388, 11.07, 12.168], [-11.182, 8.298, 12.169], [-7.989, 8.3, 12.169], [-4.795, 8.303, 12.168], [-9.588, 5.532, 12.168], [-6.394, 5.533, 12.165], [-3.196, 5.536, 12.164], [-7.991, 2.766, 12.166], [-4.792, 2.766, 12.163], [-1.597, 2.768, 12.166], [-3.196, 11.07, 12.166], [-3.196, 7.381, 11.067], [-11.183, 10.146, 11.066], [-7.988, 10.144, 11.067], [-1.594, 4.613, 11.068], [-9.589, 7.379, 11.069], [-6.393, 7.381, 11.068], [-11.184, 4.612, 11.063], [-7.991, 4.609, 11.069], [-4.793, 4.613, 11.066], [-12.781, 12.915, 11.068], [-6.389, 1.842, 11.066], [-3.193, 1.842, 11.068], [-4.796, 10.149, 11.069], [-4.793, 6.457, 9.363], [-12.782, 9.224, 9.363], [-9.586, 9.224, 9.363], [-3.195, 3.69, 9.363], [-11.184, 6.457, 9.363], [-7.989, 6.457, 9.363], [-1.598, 0.922, 9.363], [-9.586, 3.69, 9.363], [-6.391, 3.69, 9.363], [-3.195, 9.224, 9.363], [-11.184, 11.992, 9.363], [-7.989, 11.992, 9.363], [-6.391, 9.224, 9.363], [-3.195, 7.38, 7.686], [-11.184, 10.147, 7.686], [-7.988, 10.147, 7.686], [-1.598, 4.612, 7.686], [-9.586, 7.38, 7.686], [-6.391, 7.38, 7.686], [-11.184, 4.612, 7.686], [-7.988, 4.612, 7.686], [-4.793, 4.612, 7.686], [-12.782, 12.914, 7.686], [-6.391, 1.845, 7.686], [-3.195, 1.845, 7.686], [-4.793, 10.147, 7.686], [-12.782, 11.07, 6.503], [-9.586, 11.07, 6.503], [-6.391, 11.07, 6.503], [-11.184, 8.302, 6.503], [-7.989, 8.302, 6.503], [-4.793, 8.302, 6.503], [-9.586, 5.535, 6.503], [-6.391, 5.535, 6.503], [-3.195, 5.535, 6.503], [-7.989, 2.768, 6.503], [-4.793, 2.768, 6.503], [-1.598, 2.768, 6.503], [0.0, 0.0, 6.503], [-4.794, 6.458, 5.5], [-12.782, 9.225, 5.5], [-9.587, 9.225, 5.5], [-3.196, 3.69, 5.5], [-11.184, 6.458, 5.5], [-7.989, 6.458, 5.5], [-1.598, 0.923, 5.5], [-9.587, 3.69, 5.5], [-6.391, 3.69, 5.5], [-3.196, 9.225, 5.5], [-11.184, 11.992, 5.5], [-7.989, 11.992, 5.5], [-6.391, 9.225, 5.5], [-15.888, 13.107, 17.61], [-15.928, 18.38, 17.562], [-19.4, 18.507, 17.582], [-19.238, 12.797, 17.628], [-22.523, 18.404, 17.554], [-25.58, 24.057, 17.578], [-17.437, 15.735, 17.552], [-17.542, 21.134, 17.563], [-20.684, 21.357, 17.625], [-20.56, 15.641, 17.578], [-24.039, 21.048, 17.6], [-24.007, 15.746, 17.564], [-14.237, 17.254, 20.563], [-12.62, 11.713, 20.578], [-18.993, 21.853, 20.579], [-17.453, 16.237, 20.63], [-22.182, 20.994, 20.577], [-20.712, 15.452, 20.628], [-14.521, 14.179, 20.566], [-16.163, 19.685, 20.578], [-19.235, 18.723, 20.628], [-17.777, 13.185, 20.576], [-22.489, 17.935, 20.631], [-24.165, 23.405, 20.584], [-15.18, 13.973, 23.558], [-16.777, 19.507, 23.558], [-19.973, 18.585, 23.558], [-18.375, 13.05, 23.558], [-23.168, 17.662, 23.558], [-24.766, 23.197, 23.558], [-16.777, 16.509, 23.558], [-18.375, 22.044, 23.558], [-21.57, 21.122, 23.558], [-19.973, 15.587, 23.558], [-24.766, 20.199, 23.558], [-23.168, 14.664, 23.558], [-14.381, 17.201, 26.492], [-12.783, 11.666, 26.492], [-19.174, 21.813, 26.492], [-17.576, 16.279, 26.492], [-22.369, 20.891, 26.492], [-20.772, 15.356, 26.492], [-14.381, 14.203, 26.492], [-15.978, 19.738, 26.492], [-19.174, 18.816, 26.492], [-17.576, 13.281, 26.492], [-22.369, 17.893, 26.492], [-23.967, 23.428, 26.492]]}, "notes_on_the_results": {"warnings": ["The first layer's atoms have moved sideways against one another by 1.1 Å in rms, so that layer has turned or rearranged under the rest of the film, and the results are for that structure. In PET-MAD this placing takes 0.62 J/m² to part, against a median of 0.61 for all 16."]}, "run_times": ["search of a film's placings with PET-MAD (152 atoms): 206 s on 16 vCPUs (AMD EPYC).", "r²SCAN+rVV10 relaxation of a slab, 6 runs (48 to 152 atoms): 57 to 1,304 s each on 16 vCPUs (AMD EPYC)."]}